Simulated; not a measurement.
{"formula": "BaCoO2", "space_group": "P3_121", "property": "infrared spectrum", "method": {"name": "r²SCAN+U (U = 2.3 eV on Co), from the harmonic vibrations at Γ and the Born charges, with those charges from Berry phases, and with the electronic permittivity in HSE06", "program": "dft", "known_error": "In our tests of r²SCAN on 200 measured infrared and Raman lines of 41 crystals, half of the frequencies were within 1.6% and nine in ten within 7%, soft ones worst, but no intensity was compared with a measurement; none of those tests was on a magnet."}, "notes": ["In our tests HSE06's electronic permittivity was 5% below the measured one in MnO, and 7 to 25% below PBEsol+U's in four oxides.", "By symmetry, the optical modes are 5A1, seen in Raman spectra alone; 6A2, seen in infrared spectra alone; and 11E, seen in both Raman and infrared spectra.", "Only a few kinds of bond are examined in naming a mode's motion, so it may also stretch others.", "The lines are at their harmonic, transverse frequencies. Stability away from Γ wasn't calculated. Intensities are areas, averaged over directions and for a mole of the formula as it's written. A relative one has the largest as 100, and is null where symmetry forbids the line. Brackets give the direction of the field that is absorbed. Only the main shares of the kinetic energy are given.", "The remaining notes are on the crystal's structure and ground state.", "In our tests on oxides, the gap in r²SCAN with a U missed measured ones by 0.5 eV on average, and was about as often too wide as too narrow.", "r²SCAN+U can choose the wrong magnetic order, or give one to a crystal that really has none."], "structure": {"cell": {"a": 5.886, "c": 6.731}, "sites": [["Ba", "3a", 0.346, 0, "1/3"], ["Co", "3b", 0.4152, 0, "5/6"], ["O", "6c", 0.1258, 0.7001, 0.959]], "relaxed_in": "r²SCAN+U (U = 2.3 eV on Co)", "starting_structure": "a calculated one from the Materials Project"}, "values": {"infrared_active_lines": 17, "strongest_line_cm-1": 504, "its_intensity_km_per_mol": 833, "total_intensity_km_per_mol": 2560, "highest_polar_longitudinal_frequency_cm-1": 630, "lines": [{"frequency_cm-1": 75, "symmetry": "E (⊥ c)", "relative_intensity": 0, "raman_active": true, "kinetic_energy": "Ba 78%"}, {"frequency_cm-1": 95, "symmetry": "A1", "relative_intensity": null, "raman_active": true, "kinetic_energy": "Ba 99%"}, {"frequency_cm-1": 99, "symmetry": "E (⊥ c)", "relative_intensity": 0, "raman_active": true, "kinetic_energy": "Ba 89%"}, {"frequency_cm-1": 110, "symmetry": "A2 (∥ c)", "relative_intensity": 0, "raman_active": false, "kinetic_energy": "Ba 91%"}, {"frequency_cm-1": 138, "symmetry": "A2 (∥ c)", "relative_intensity": 9, "raman_active": false, "kinetic_energy": "Co 45%, Ba 40%, O 15%"}, {"frequency_cm-1": 140, "symmetry": "E (⊥ c)", "relative_intensity": 12, "raman_active": true, "kinetic_energy": "Co 51%, Ba 36%"}, {"frequency_cm-1": 154, "symmetry": "A1", "relative_intensity": null, "raman_active": true, "kinetic_energy": "Co 87%"}, {"frequency_cm-1": 171, "symmetry": "E (⊥ c)", "relative_intensity": 16, "raman_active": true, "kinetic_energy": "O 47%, Co 38%"}, {"frequency_cm-1": 190, "symmetry": "E (⊥ c)", "relative_intensity": 4, "raman_active": true, "kinetic_energy": "O 52%, Co 37%"}, {"frequency_cm-1": 207, "symmetry": "E (⊥ c)", "relative_intensity": 3, "raman_active": true, "kinetic_energy": "O 77%, Co 15%"}, {"frequency_cm-1": 213, "symmetry": "A2 (∥ c)", "relative_intensity": 16, "raman_active": false, "kinetic_energy": "O 91%"}, {"frequency_cm-1": 215, "symmetry": "A1", "relative_intensity": null, "raman_active": true, "kinetic_energy": "O 94%"}, {"frequency_cm-1": 238, "symmetry": "A2 (∥ c)", "relative_intensity": 1, "raman_active": false, "kinetic_energy": "Co 82%"}, {"frequency_cm-1": 250, "symmetry": "A2 (∥ c)", "relative_intensity": 45, "raman_active": false, "kinetic_energy": "O 79%, Co 21%"}, {"frequency_cm-1": 265, "symmetry": "E (⊥ c)", "relative_intensity": 49, "raman_active": true, "kinetic_energy": "O 67%, Co 33%"}, {"frequency_cm-1": 266, "symmetry": "A1", "relative_intensity": null, "raman_active": true, "kinetic_energy": "O 99%"}, {"frequency_cm-1": 282, "symmetry": "E (⊥ c)", "relative_intensity": 16, "raman_active": true, "kinetic_energy": "Co 53%, O 45%"}, {"frequency_cm-1": 315, "symmetry": "E (⊥ c)", "relative_intensity": 0, "raman_active": true, "kinetic_energy": "O 88%"}, {"frequency_cm-1": 504, "symmetry": "E (⊥ c)", "relative_intensity": 100, "raman_active": true, "kinetic_energy": "O 87%", "motion": "stretches Co–O"}, {"frequency_cm-1": 508, "symmetry": "A1", "relative_intensity": null, "raman_active": true, "kinetic_energy": "O 92%", "motion": "stretches Co–O"}, {"frequency_cm-1": 521, "symmetry": "A2 (∥ c)", "relative_intensity": 35, "raman_active": false, "kinetic_energy": "O 86%", "motion": "stretches Co–O"}, {"frequency_cm-1": 627, "symmetry": "E (⊥ c)", "relative_intensity": 0, "raman_active": true, "kinetic_energy": "O 97%", "motion": "stretches Co–O"}]}, "ground_state": {"method": "r²SCAN+U", "program": "dft", "energy_above_hull_meV_per_atom": 0, "magnetic_order": "antiferromagnetic"}, "notes_on_the_results": {"notes": ["The Born charges, as means over directions and each element's atoms, are 2.69 for Ba, 2.05 for Co and −2.37 for O. A line's dipole needn't follow from the mean Born charges, since their principal values run from 1.61 to 2.57 for Co and from −3.20 to −1.79 for O."]}, "run_times": {"this_property": ["r²SCAN+U finite-difference Γ-point phonons with their ground state (24 atoms, 50 k-points, spin-polarised): 51 min on 16 vCPUs (AMD EPYC).", "r²SCAN+U single point with Berry-phase polarisation, 13 runs (24 atoms, 75 k-points, spin-polarised): 91 s to 4.8 min each on 16 vCPUs (AMD EPYC), summing to 54 min.", "HSE06 single point (24 atoms, 18 k-points, spin-polarised): 4.5 min on 16 vCPUs (AMD EPYC).", "HSE06 DFPT permittivity and Born charges with their ground state (24 atoms, 18 k-points, spin-polarised): 44 min on 32 vCPUs (AMD EPYC).", "Together these used 53 vCPU-hours."]}}